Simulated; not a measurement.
{"formula": "Sc3ZnC4", "space_group": "Immm", "property": "relaxed structure and formation energy", "method": {"name": "r²SCAN", "program": "dft", "known_error": "On alloys and other crystals with few anions or none in our tests, it missed measured formation enthalpies by 0.05 eV per atom and volumes by 1.5% on average. Its competing phases and elements may have used any of our builds. Put on one zero, their energies agreed within 0.13 meV per atom in nine of ten, but about one magnetic run in fifty ended in another state."}, "notes": ["A learned potential took the relaxation's first steps, and DFT finished it. No distortion of lower symmetry was looked for, except any that an order of spins or orbitals brings, so the crystal may be unstable against one.", "The hull is built from a list of measured and predicted phases of these elements, in the same method. Most of those were relaxed by a learned potential and then loosely by DFT, which in a few left the potential's cell as it was.", "In our tests the cohesive energies of 22 transition metals missed by 0.4 eV per atom on average, and a compound carries its elements' errors in proportion.", "The states at the Fermi level are averaged over about 0.1 eV.", "A label such as Sc1 counts that element's sites, in the structure's order.", "The formation energy is relative to hcp Sc (ferromagnetic in r²SCAN, unlike the real metal; the moments lower that metal by about 40 meV per Sc atom), hcp Zn and graphite.", "Our list of phases has no other structure of this formula, so none was compared."], "structure": {"cell": {"a": 3.395, "b": 4.507, "c": 12.213}, "sites": [["Sc", "2a", 0, 0, 0], ["Sc", "4j", 0.5, 0, 0.3131], ["Zn", "2c", 0.5, 0.5, 0], ["C", "8l", 0, 0.3432, 0.3688]], "relaxed_in": "r²SCAN", "before_relaxation": {"source": "a calculated one from the Alexandria database", "space_group": "Immm", "cell": {"a": 3.405, "b": 4.531, "c": 12.267}, "sites": [["Sc", "2a", 0, 0, 0], ["Sc", "4j", 0.5, 0, 0.313], ["Zn", "2c", 0.5, 0.5, 0], ["C", "8l", 0, 0.3432, 0.3688]]}}, "values": {"formation_energy_eV_per_atom": -0.45, "energy_above_hull_meV_per_atom": 46, "cohesive_energy_eV_per_atom": 5.95, "band_gap_eV": 0.0, "states_at_fermi_level_per_eV_per_atom": 0.23, "unenhanced_sommerfeld_coefficient_mJ_per_K2_per_mol_of_atoms": 0.55, "density_g_per_cm3": 4.41, "volume_Å3_per_atom": 11.68, "magnetic_order": "none", "dimensions_of_bonding": 3, "is_polar": false, "nearest_neighbours_Å": {"C–C": 1.41, "Zn–C": 2.23, "Sc–C": 2.33}, "neighbours": {"Sc1": "8 C at 2.44 Å, 4 Zn at 2.82 Å and 6 Sc (4 at 3.21 and 2 at 3.40 Å)", "Sc2": "6 C (2 at 2.33 and 4 at 2.40 Å), 2 Zn at 2.84 Å and 8 Sc (6 at 3.21 and 2 at 3.40 Å)", "Zn": "4 C at 2.23 Å and 8 Sc (4 at 2.82 and 4 at 2.84 Å)", "C": "1 C at 1.41 Å, 1 Zn at 2.23 Å and 5 Sc (1 at 2.33, 2 at 2.40 and 2 at 2.44 Å)"}, "shortest_distances_of_other_pairs_Å": {"Zn–Zn": 3.4}, "lowest_mixture_of_other_formulas": [{"formula": "Sc3C4", "space_group": "P4/mnc", "share_of_atoms": 0.841, "formation_energy_eV_per_atom": -0.554, "structure_is_from": "the Materials Project"}, {"formula": "Sc2Zn17", "space_group": "R-3m", "share_of_atoms": 0.14, "formation_energy_eV_per_atom": -0.212, "structure_is_by_analogy": true}, {"formula": "C", "share_of_atoms": 0.02}], "energy_above_that_mixture_meV_per_atom": 46}, "notes_on_the_results": {"notes": ["Through its 8 C, Sc1 shares faces with 2 Sc, edges with 8 Sc and 4 Zn, and corners with 8 Sc. Through its 6 C, Sc2 shares edges with 10 Sc and 2 Zn, and corners with 4 Sc (Sc–C–Sc 150°) and 2 Zn. Through its 4 C, Zn shares edges with 8 Sc, and corners with 4 Sc.", "No lower state came from starting with parallel spins."]}, "run_times": {"relaxation_and_ground_state": ["The learned potential PET-MAD, first guess at the structure, which DFT may not use (8 atoms): 11 s on 4 vCPUs (AMD EPYC).", "r²SCAN single point, 5 runs (8 atoms): from 6 s (384 k-points, light settings) to 12 s (960 k-points) on 4 vCPUs (AMD EPYC), summing to 47 s.", "r²SCAN relaxation (8 atoms, 384 k-points, 7 steps): 8 s on 16 vCPUs (AMD EPYC).", "r²SCAN single point with band energies (8 atoms, 480 k-points, bands at 408 k-points): 10 s on 16 vCPUs (AMD EPYC).", "Together these used 8.7 vCPU-minutes."]}}